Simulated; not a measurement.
{"formula": "Sr2MgFeO6", "space_group": "Fm-3m", "property": "magnetocrystalline anisotropy and orbital moments", "method": {"name": "r²SCAN with spin–orbit coupling, by second variation with a local stand-in for r²SCAN's exchange–correlation kernel in the spins' response", "program": "dft", "known_error": "On 20 ferromagnetic metals in our tests, given their measured structures and orders, it had the measured easy direction for 15 and the anisotropy constant within a factor of two for 10, but another order can reverse its sign."}, "notes": ["The finest k-mesh has 343 points, with 74 empty bands and a smearing of 0.1 eV.", "By its cubic symmetry the crystal has no anisotropy of second order.", "The remaining notes are on the crystal's structure and ground state.", "r²SCAN+U can choose the wrong magnetic order, or give one to a crystal that really has none."], "caution": "The crystal's structure or ground state is in some doubt; see the notes after the results.", "values": {"anisotropy_constant_MJ_per_m3": null}, "structure": {"cell": {"a": 7.736}, "sites": [["Sr", "8c", 0.25, 0.25, 0.25], ["Mg", "4a", 0, 0, 0], ["Fe", "4b", 0.5, 0.5, 0.5], ["O", "24e", 0.2625, 0, 0]], "relaxed_in": "r²SCAN+U (U = 2.5 eV on Fe)", "starting_structure": "a calculated one from the Alexandria database"}, "ground_state": {"method": "r²SCAN+U", "program": "dft", "energy_above_hull_meV_per_atom": 57, "magnetic_order": "ferromagnetic"}, "notes_on_the_results": {"notes": ["None of the figures below is given as a value, since it is an oxide or a halide that comes out as a metal, which is often false and then spoils the anisotropy.", "Spin–orbit coupling is added to the collinear state by second variation. In r²SCAN the spin moments within atomic spheres are Fe 2.27, O 0.22 μB. This calculation leaves out the U, so its moments and gap differ from the ground state's. The net spin moment gives μ₀M = 0.40 T.", "Orbital moments within atomic spheres, in second variation, with the spins along a, and positive where parallel to the atom's spin: O 0.002 μB.", "The remaining notes are on the crystal's structure and ground state.", "The Fe ions lie on a symmetry axis and, by a rough count from the net moment, may have their d level partly filled. Uniform strains that split it led to no clearly lower state, but no run started from a Jahn–Teller distortion that alternates from ion to ion. So r²SCAN+U could have missed a gap that needs such a distortion, or an order of the orbitals or charges.", "The crystal comes out as a metal with its U, which suits insulators: a U favours moments, and an order of charges or orbitals that would open a gap can be missed."]}, "run_times": {"this_property": ["r²SCAN single point with force-theorem magnetic anisotropy (10 atoms, 7×7×7 k-mesh, spin-polarised): 28 s on 4 vCPUs (AMD EPYC)."]}}